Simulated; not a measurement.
{"formula": "K2Ce2MnSe6", "space_group": "C2/m", "property": "magnetocrystalline anisotropy and orbital moments", "method": {"name": "r²SCAN with spin–orbit coupling, in the projected form, by second variation", "program": "dft", "known_error": "On insulators with first-row d³ or high-spin d⁵ ions in our tests, it missed the measured anisotropy by up to 0.35 meV per magnetic atom. On eight of those in the DFT code, second variation missed by up to 0.13 meV, which was half of that crystal's measured value, and gave the wrong sign for one with a tiny anisotropy. r²SCAN has no unique form for spins that can tilt. On 60 random magnets with small cells, in the DFT code but with older PAW data and coarser k-meshes, the spin–orbit part in its multicollinear form, which we trust less, differed from the projected form's by a median of 21%, and had the other sign for 6. In the projected form, second variation came within 10% of self-consistent runs for 56 of the 58 of those that had both."}, "notes": ["These values belong to the calculated collinear order, which may well not be the real one, and another order would have others.", "The anisotropy is for 0 K, and includes the dipolar energy. We haven't tested the orbital moments against measurements.", "The remaining notes are on the crystal's structure and ground state.", "r²SCAN leaves the 4f electron of trivalent Ce at the Fermi level, which can make an insulator a metal. A partly filled 4f shell has several states in r²SCAN, and a calculation can end in one that is up to 0.1 eV per atom above the lowest.", "Without a U, the gap in r²SCAN+rVV10 of a compound with moments on an open d shell can be several times too narrow.", "r²SCAN+rVV10 can choose the wrong magnetic order, or give one to a crystal that really has none."], "caution": "Some of these results are doubtful; see the notes after them.", "values": {"anisotropy_constant_MJ_per_m3": 0.04, "anisotropy_energy_meV_per_magnetic_atom": 0.083, "easy_axis": "[1 0 0.04]", "hard_axis": "[0.28 0 1]", "direction_is_clear_of_the_known_error": false, "spin_magnetisation_T": 0.17, "orbital_moments_μB": {"spins along [1 0 0.04]": {"Ce": -0.095, "Mn": 0.014}, "spins along b": {"Ce": -0.085, "Mn": 0.015}}}, "structure": {"cell": {"a": 7.118, "b": 12.281, "c": 8.024, "beta": 107.18}, "sites": [["K", "4g", 0, 0.1672, 0], ["Ce", "4h", 0, 0.3335, 0.5], ["Mn", "2c", 0, 0, 0.5], ["Se", "4i", 0.2531, 0, 0.3019], ["Se", "8j", 0.2302, 0.1623, 0.7012]], "relaxed_in": "r²SCAN+rVV10", "starting_structure": "a calculated one from the Alexandria database"}, "ground_state": {"method": "r²SCAN+rVV10", "program": "dft", "energy_above_hull_meV_per_atom": 82, "magnetic_order": "ferromagnetic", "kind_of_order_is_decided_in_this_method": false}, "notes_on_the_results": {"notes": ["Spin–orbit coupling is added to the collinear state by second variation. In r²SCAN the spin moments within atomic spheres are Ce 0.18, Mn 4.39 μB. Without spin–orbit coupling, and on a rough k-mesh, the gap is about 0.6 eV.", "The easiest direction comes out as [1 0 0.04]. Spins along b cost 0.083 meV per magnetic atom more, and along [0.28 0 1], the hardest, 0.271. The barrier between the first two is K = 0.0395 MJ/m³, to within about 0.0003 from the k-points and their smearing. In our tests on insulators semilocal functionals have missed by as much as this K, so which direction is easiest is in some doubt.", "In meV per magnetic atom, the energy along b less that along [1 0 0.04] is made of +0.083 from spin–orbit coupling in second variation and +0.000 from the dipolar fields between the atoms (without a sample's shape). Half the change in each element's spin–orbit energy is K +0.000, Ce +0.090, Mn −0.009, Se +0.013. That splits what two elements cause together equally between them, and would add up to the first part if second order were exact.", "Orbital moments are means over a site's atoms, projected on orthogonalised (Löwdin) atomic orbitals, in second variation, and positive where parallel to the atom's spin.", "The anisotropy field 2|K|/M would be 0.57 T and the hardness 1.28, but no field, magnetic hardness or energy product is given as a value where μ₀M is under 0.2 T.", "The dipolar part is summed over the spin density of the run without spin–orbit coupling. It leaves out each atom's field on itself, taking an atom to be all the points that lie nearest to it. With touching spheres as the atoms, it would be −0.001 meV per magnetic atom, in place of +0.000.", "In its projected form, r²SCAN sees the spin density only along the direction that is being tested, so a tilt of the spins away from that direction has no exchange field.", "The finest k-mesh has 384 points, with a smearing of 0.05 eV. The directions are compared by their free energies at that smearing. The PAW data and the cutoff, of 528 eV, are the defaults of the DFT code.", "The remaining notes are on the crystal's structure and ground state.", "The magnetic order is undecided, since the lowest states are too close to rank with confidence.", "Its Ce comes out tetravalent, with no moment, which is doubtful in a compound without N, O, F or Cl: in our tests Ce was trivalent in all 30 such compounds that had a gap and a measured structure, though most of their formulas ask for that. So the real crystal, if it exists, may have moments on Ce, and then a narrower gap or none, whatever the method's usual error."]}, "run_times": {"this_property": ["r²SCAN single point (11 atoms, 48 k-points, spin-polarised): 46 s on 4 vCPUs (Intel Xeon).", "NumPy and SciPy, dipolar sum over the spin density: 18 s on 4 vCPUs (Intel Xeon).", "r²SCAN single point with force-theorem magnetic anisotropy, continued from the converged state (11 atoms, 48 k-points, 384-point k-mesh for the non-self-consistent bands, spin-polarised): 5.5 min on 4 vCPUs (Intel Xeon).", "Together these used 26 vCPU-minutes."]}}